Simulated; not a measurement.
{"material": "amorphous SiO₂/largely crystalline HfO₂ with an oxide layer of 50% Ba and 50% In", "family": "dipole layers between amorphous silica and largely crystalline hafnia", "design": {"dopant": "In", "codopant": "Ba", "share": 50}, "added_cations_1e14_per_cm2": {"Ba": 3.63, "In": 3.63}, "method": "Learned potentials made this structure. NEP89 quenched the two films, and PET-MAD relaxed them, and then, with every mass set to 25 u, melted the middle of the stack at 5000 K, held it at 3200 K for 4.5 ps, cooled it to 1400 K in 9 ps and then to 100 K, and relaxed it. r²SCAN at 500 eV (PAW, Γ point, dipole correction) then relaxed it for up to 12 steps, towards 0.12 eV/Å. Atoms tagged 0 stayed where the potentials put them, and those tagged 2 moved as one body. The undoped stacks' and crystalline oxides' values were calculated beforehand in the DFT code, with the same PAW files. A threshold shift is the vacuum step of a blank, which is the same stack with a layer of HfO₂, less this stack's.", "check_against_measurements": "This method missed its check: for six elements, differences between mean shifts were 0.32 V off, where 0.25 was allowed and predicting no change gives 0.44. That supports a large change's direction, and not its size. The other quantities are unchecked. No measured shift was compared for Ba. No measured shift was compared for In.", "limits": "There is no silicon channel, gate metal or fixed charge, and the layer was put at the interface by hand. The potentials have no explicit long-range electrostatics. PET-MAD's energies favour large dipoles more than r²SCAN's do, so it probably exaggerates differences between layers. The slab's free faces can set its gap. The melt's height is fixed by an assumed volume for each oxide, which the added thickness mostly repeats.", "note": "This is one small glass. Its step scatters from glass to glass by 0.6 to 1.2 V, depending on the layer, so only the mean of many is a prediction. A state's shares are as the DFT code divides it among the atoms, and another division would give other shares.", "zero_of_the_shifts": "The blank only adds HfO₂ to HfO₂, which should shift nothing, yet its vacuum step lies 0.26 ± 0.05 V from that of the stack with no layer, for an unknown cause. So the zero of these shifts is unsure by about that much, and those from the blank were mostly more negative than the measured ones.", "threshold_shift_of_all_cells_V": {"mean": -0.942, "standard_error": 0.076, "cells": 127, "mean_from_the_stack_with_no_layer": -0.672}, "r2SCAN": {"vacuum_step_hafnia_less_silica_eV": 0.829, "slab_gap_eV": 1.9, "highest_filled_state_shares": {"Si": 0.0, "O": 0.9, "Hf": 0.03, "In": 0.01, "Ba": 0.06}, "lowest_empty_state_shares": {"Si": 0.05, "O": 0.55, "Hf": 0.02, "In": 0.36, "Ba": 0.02}, "threshold_shift_V": -2.221, "largest_force_left_eV_per_angstrom": 0.302, "dopants": {"Ba": {"effective_coordination_number": 4.7, "oxygen_bond_angstrom": 2.606, "share_of_its_oxygens_on_Si": 0.31, "share_of_its_oxygens_on_Hf": 0.56}, "In": {"effective_coordination_number": 4.45, "oxygen_bond_angstrom": 2.106, "share_of_its_oxygens_on_Si": 0.13, "share_of_its_oxygens_on_Hf": 0.73}}, "Si_O_Si_bridges": 46, "oxygens_on_one_Si": 4, "O_O_bonds": 0}, "structure_from_the_learned_potentials": {"cell_angstrom": [10.5, 10.5, 29.0], "elements": "Si O O O O O O O O O Si Si O Si O O O O O Si O O Si Si Si O O Si O O O O O Si Si Si Si O O O Si O Si O O Si O Si O O O O O O O Si Si O O Si O Si Si O O Si O O O O O Si Hf Hf O Hf Hf O O O Hf O Hf O O O O O O O O O O O Hf Hf O O O O O O O O O O O Hf O O O Hf O Hf Hf O Hf O O Hf O Hf Hf O O Hf O O Hf O O Hf Hf O Hf O O O Hf O Hf O O Hf O In O O Ba O O O Ba In In O O O O In Ba Ba", "tags": "010010000000111110100001100110100011110101010110101010110010011000011110111212122212222222211122112221121221121212111212122211122111212111121221111111111111111111", "positions_angstrom": [[1.001, 0.464, 6.121], [0.66, 9.089, 10.023], [0.733, 9.462, 5.494], [10.414, 1.648, 5.78], [2.767, 8.818, 11.623], [9.079, 9.995, 8.458], [3.467, 5.588, 7.333], [7.79, 6.24, 5.133], [2.524, 7.428, 5.508], [0.857, 7.606, 7.446], [3.625, 1.691, 6.585], [9.263, 5.832, 5.716], [8.582, 2.235, 12.763], [4.134, 9.671, 11.611], [6.137, 1.755, 12.195], [7.083, 4.248, 11.946], [7.272, 6.783, 11.508], [1.061, 4.887, 7.683], [0.743, 1.33, 12.455], [0.24, 6.236, 8.076], [2.949, 3.075, 7.071], [9.174, 3.035, 7.813], [0.988, 7.881, 5.844], [7.938, 5.351, 11.156], [3.532, 2.867, 10.366], [4.939, 6.402, 5.185], [7.831, 2.153, 5.755], [0.835, 2.035, 11.058], [10.46, 6.138, 9.626], [4.55, 7.909, 7.265], [4.847, 2.192, 9.693], [6.599, 3.22, 7.813], [0.977, 0.293, 7.727], [2.572, 4.368, 7.946], [7.436, 2.653, 11.765], [0.091, 10.359, 9.041], [0.364, 5.362, 10.984], [7.425, 9.096, 10.358], [10.41, 6.859, 5.123], [5.368, 8.615, 11.979], [3.802, 6.824, 6.3], [7.762, 2.43, 10.14], [9.294, 2.764, 6.189], [8.029, 4.866, 9.593], [5.089, 1.95, 5.917], [6.359, 7.941, 10.872], [3.055, 4.178, 9.5], [7.906, 3.385, 8.79], [2.283, 1.848, 10.306], [3.947, 0.714, 7.818], [4.037, 0.402, 12.674], [9.305, 6.053, 7.34], [10.37, 1.15, 10.019], [6.349, 5.993, 7.295], [1.425, 6.536, 11.479], [4.678, 1.953, 12.9], [7.565, 9.588, 8.789], [6.233, 4.165, 5.358], [0.32, 8.493, 12.61], [6.339, 5.727, 5.688], [6.504, 0.295, 8.563], [4.993, 0.716, 9.031], [1.282, 8.243, 11.338], [2.498, 0.951, 5.673], [7.126, 8.416, 7.77], [6.422, 2.822, 6.226], [9.533, 4.225, 5.463], [9.461, 5.557, 11.872], [5.605, 7.298, 9.598], [3.88, 3.055, 11.95], [4.496, 10.123, 10.114], [5.906, 7.376, 8.0], [1.751, 2.854, 19.679], [8.735, 2.919, 19.682], [1.582, 4.251, 18.124], [8.748, 7.062, 23.448], [5.272, 8.065, 19.725], [1.745, 8.316, 21.864], [8.76, 8.217, 14.547], [1.748, 0.341, 22.058], [3.497, 9.728, 22.347], [5.247, 8.316, 21.866], [0.008, 5.635, 18.583], [0.0, 5.912, 23.872], [3.497, 3.105, 23.819], [8.748, 5.589, 22.062], [10.498, 8.352, 23.82], [5.246, 3.066, 21.862], [6.993, 3.104, 23.818], [6.997, 8.354, 23.823], [3.499, 0.665, 23.872], [1.722, 9.496, 18.311], [3.351, 4.269, 20.182], [0.04, 9.51, 20.21], [3.498, 4.477, 22.347], [10.498, 9.727, 22.35], [3.592, 4.863, 16.326], [7.094, 6.958, 19.606], [10.498, 3.104, 23.817], [6.996, 0.665, 23.877], [1.748, 3.067, 21.862], [6.986, 1.659, 19.931], [0.016, 4.276, 20.196], [3.498, 5.914, 23.875], [3.488, 9.465, 20.177], [8.747, 8.316, 21.866], [5.249, 0.341, 22.058], [0.068, 0.302, 18.487], [5.405, 1.649, 17.812], [5.246, 5.591, 22.059], [1.754, 6.734, 18.187], [6.997, 9.727, 22.352], [5.076, 4.182, 18.353], [1.749, 7.061, 23.446], [5.29, 2.789, 19.761], [0.721, 2.764, 15.318], [6.984, 0.26, 18.428], [8.746, 0.34, 22.063], [6.992, 9.449, 20.211], [5.248, 1.812, 23.446], [10.492, 1.762, 19.936], [8.747, 1.812, 23.447], [5.247, 7.062, 23.448], [6.996, 5.915, 23.872], [3.548, 1.731, 19.803], [3.425, 0.198, 18.314], [10.289, 10.21, 16.397], [10.498, 0.664, 23.873], [1.749, 1.814, 23.445], [3.532, 6.95, 20.015], [0.274, 5.755, 15.292], [1.791, 8.128, 19.768], [6.996, 4.478, 22.347], [8.767, 9.606, 18.452], [10.498, 4.478, 22.347], [7.234, 9.859, 16.445], [8.896, 4.382, 18.188], [10.46, 6.955, 20.073], [8.756, 8.11, 19.785], [1.75, 5.592, 22.056], [3.464, 5.543, 18.512], [3.494, 8.355, 23.817], [8.747, 3.066, 21.864], [8.918, 8.827, 16.471], [5.265, 9.536, 18.339], [6.907, 5.367, 18.203], [0.623, 3.757, 10.974], [1.732, 1.502, 18.063], [8.786, 2.886, 15.69], [3.574, 10.303, 16.389], [9.194, 7.175, 17.762], [7.018, 4.174, 20.169], [5.092, 8.473, 15.95], [5.094, 3.323, 16.317], [1.703, 4.359, 15.87], [8.722, 1.587, 18.053], [4.607, 2.344, 14.438], [5.066, 6.802, 17.992], [6.814, 4.455, 16.272], [10.144, 6.922, 13.845], [8.969, 10.309, 12.573], [1.797, 0.642, 14.841]]}, "structure_after_r2SCAN": {"cell_angstrom": [10.5, 10.5, 29.0], "elements": "Si O O O O O O O O O Si Si O Si O O O O O Si O O Si Si Si O O Si O O O O O Si Si Si Si O O O Si O Si O O Si O Si O O O O O O O Si Si O O Si O Si Si O O Si O O O O O Si Hf Hf O Hf Hf O O O Hf O Hf O O O O O O O O O O O Hf Hf O O O O O O O O O O O Hf O O O Hf O Hf Hf O Hf O O Hf O Hf Hf O O Hf O O Hf O O Hf Hf O Hf O O O Hf O Hf O O Hf O In O O Ba O O O Ba In In O O O O In Ba Ba", "tags": "010010000000111110100001100110100011110101010110101010110010011000011110111212122212222222211122112221121221121212111212122211122111212111121221111111111111111111", "positions_angstrom": [[1.001, 0.464, 6.121], [0.649, 9.123, 10.035], [0.733, 9.462, 5.494], [10.414, 1.648, 5.78], [2.762, 8.816, 11.611], [9.079, 9.995, 8.458], [3.467, 5.588, 7.333], [7.79, 6.24, 5.133], [2.524, 7.428, 5.508], [0.857, 7.606, 7.446], [3.625, 1.691, 6.585], [9.263, 5.832, 5.716], [8.621, 2.307, 12.666], [4.122, 9.671, 11.578], [6.163, 1.723, 12.072], [7.042, 4.238, 11.887], [7.264, 6.772, 11.492], [1.061, 4.887, 7.683], [0.773, 1.287, 12.239], [0.24, 6.236, 8.076], [2.949, 3.075, 7.071], [9.174, 3.035, 7.813], [0.988, 7.881, 5.844], [7.93, 5.346, 11.142], [3.536, 2.878, 10.278], [4.939, 6.402, 5.185], [7.831, 2.153, 5.755], [0.831, 2.085, 10.9], [10.419, 6.174, 9.616], [4.55, 7.909, 7.265], [4.862, 2.204, 9.631], [6.599, 3.22, 7.813], [0.977, 0.293, 7.727], [2.572, 4.368, 7.946], [7.442, 2.658, 11.699], [0.086, 10.364, 9.036], [0.352, 5.38, 10.966], [7.417, 9.088, 10.347], [10.41, 6.859, 5.123], [5.352, 8.616, 11.958], [3.802, 6.824, 6.3], [7.77, 2.41, 10.092], [9.294, 2.764, 6.189], [8.028, 4.863, 9.573], [5.089, 1.95, 5.917], [6.36, 7.937, 10.873], [3.096, 4.23, 9.476], [7.906, 3.385, 8.79], [2.269, 1.897, 10.126], [3.947, 0.714, 7.818], [4.059, 0.427, 12.608], [9.305, 6.053, 7.34], [10.338, 1.221, 9.888], [6.349, 5.993, 7.295], [1.456, 6.526, 11.406], [4.717, 1.979, 12.774], [7.565, 9.588, 8.789], [6.233, 4.165, 5.358], [0.31, 8.423, 12.603], [6.339, 5.727, 5.688], [6.504, 0.295, 8.563], [4.999, 0.712, 9.022], [1.276, 8.226, 11.342], [2.498, 0.951, 5.673], [7.126, 8.416, 7.77], [6.422, 2.822, 6.226], [9.533, 4.225, 5.463], [9.447, 5.543, 11.861], [5.606, 7.294, 9.592], [3.87, 3.049, 11.844], [4.483, 10.113, 10.08], [5.906, 7.376, 8.0], [1.806, 3.342, 19.057], [8.8, 3.415, 19.092], [1.692, 4.692, 17.482], [8.799, 7.557, 22.814], [5.321, 8.556, 19.122], [1.795, 8.811, 21.23], [8.47, 8.361, 14.154], [1.798, 0.837, 21.425], [3.548, 10.224, 21.714], [5.298, 8.812, 21.232], [0.057, 6.101, 17.807], [0.051, 6.407, 23.238], [3.548, 3.6, 23.185], [8.798, 6.085, 21.428], [10.548, 8.847, 23.187], [5.296, 3.561, 21.228], [7.044, 3.599, 23.184], [7.047, 8.85, 23.189], [3.549, 1.16, 23.238], [1.723, 9.97, 17.686], [3.428, 4.75, 19.541], [0.071, 9.981, 19.594], [3.548, 4.972, 21.714], [10.548, 10.222, 21.716], [3.718, 5.368, 15.697], [7.108, 7.431, 19.072], [10.549, 3.599, 23.183], [7.047, 1.16, 23.243], [1.798, 3.562, 21.229], [7.046, 2.155, 19.347], [0.093, 4.762, 19.517], [3.549, 6.41, 23.241], [3.514, 9.947, 19.536], [8.797, 8.812, 21.232], [5.3, 0.836, 21.424], [0.082, 0.773, 17.935], [5.511, 2.165, 17.243], [5.297, 6.086, 21.425], [1.841, 7.21, 17.544], [7.048, 10.222, 21.718], [5.192, 4.716, 17.734], [1.8, 7.557, 22.812], [5.355, 3.305, 19.147], [0.832, 3.445, 14.261], [7.01, 0.769, 17.858], [8.797, 0.835, 21.429], [7.04, 9.944, 19.592], [5.299, 2.307, 22.812], [10.57, 2.223, 19.343], [8.798, 2.308, 22.814], [5.298, 7.557, 22.814], [7.046, 6.411, 23.238], [3.594, 2.228, 19.134], [3.465, 0.639, 17.747], [10.214, 10.616, 15.668], [10.549, 1.16, 23.239], [1.799, 2.309, 22.812], [3.583, 7.44, 19.39], [0.206, 6.038, 15.414], [1.814, 8.581, 19.134], [7.047, 4.973, 21.713], [8.799, 10.061, 17.853], [10.549, 4.973, 21.713], [7.22, 10.409, 15.832], [8.94, 4.812, 17.57], [10.492, 7.432, 19.32], [8.773, 8.554, 19.192], [1.801, 6.087, 21.422], [3.545, 6.045, 17.899], [3.544, 8.851, 23.184], [8.797, 3.561, 21.23], [8.818, 9.303, 15.945], [5.323, 10.031, 17.749], [7.031, 5.916, 17.566], [0.607, 3.783, 10.844], [1.734, 1.97, 17.375], [8.933, 3.336, 15.204], [3.644, 10.675, 15.85], [9.034, 7.583, 17.139], [7.087, 4.667, 19.538], [5.144, 8.893, 15.335], [5.254, 3.847, 15.773], [1.869, 4.714, 15.326], [8.805, 2.038, 17.476], [4.682, 2.514, 14.248], [5.15, 7.307, 17.378], [6.951, 4.992, 15.611], [9.907, 6.999, 13.882], [9.072, 10.381, 12.474], [1.804, 1.132, 14.576]]}, "run_times": ["melt and quench of 2 cells with the learned potential PET-MAD, 64 runs (162 atoms): 2,210 to 11,181 s each on 4 vCPUs (AMD EPYC, Intel Xeon).", "r²SCAN relaxation, 127 runs (162 atoms): 112 to 1,257 s each on 16 vCPUs (AMD EPYC, Intel Xeon).", "HSE06 single point, 4 runs (162 atoms): 539 to 985 s each on 16 vCPUs (AMD EPYC, Intel Xeon)."]}